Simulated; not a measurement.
{"formula": "Sc3IrZn2", "space_group": "Cmmm", "property": "plasma frequency and Fermi velocity", "method": {"name": "r²SCAN", "program": "The DFT code and BoltzTraP2 26.3.1", "known_error": "In our tests on 28 metals, its plasma frequencies missed the measured ones by 13% in the median and were mostly too high, most of all in the magnets Fe and FeSn, at 1.7 and 2.6 times the measured."}, "notes": ["BoltzTraP2 interpolated the bands from 822 irreducible k-points. The sums over the Fermi surface are at 300 K, without spin–orbit coupling. The plasma frequency is Drude's, unscreened. All electrons are taken to have one mean free path λ, which isn't calculated. Correlations that make electrons heavier are left out."], "values": {"plasma_frequency_eV": 3.98, "rms_fermi_velocity_1e5_m_per_s": 4.29, "resistivity_times_mean_free_path_1e-16_ohm_m2": 13.9, "lowest_plasma_frequency_eV": 3.37, "highest_plasma_frequency_eV": 4.38, "resistivity_times_mean_free_path_along_best_axis_1e-16_ohm_m2": 11.5, "resistivity_times_mean_free_path_along_worst_axis_1e-16_ohm_m2": 18.8}, "structure": {"cell": {"a": 4.664, "b": 13.935, "c": 3.275}, "sites": [["Sc", "2a", 0, 0, 0], ["Sc", "4i", 0, 0.3404, 0], ["Ir", "2c", 0.5, 0, 0.5], ["Zn", "4j", 0, 0.1707, 0.5]], "relaxed_in": "r²SCAN", "starting_structure": "a calculated one from the Alexandria database"}, "ground_state": {"method": "r²SCAN", "program": "dft", "energy_above_hull_meV_per_atom": 4, "magnetic_order": "none"}, "notes_on_the_results": {"notes": ["The plasma frequency is 4.38 eV along c, 4.13 along a and 3.37 along b, with a root mean square of 3.98. On their own k-mesh, these sums have 0.58 states per eV and atom at the Fermi level.", "The resistivity times λ is 11.5 × 10⁻¹⁶ Ω m² along c, 13.3 along a and 18.8 along b, with a harmonic mean of 13.9."]}, "run_times": {"this_property": ["r²SCAN single point with band energies (6 atoms, 384 k-points, bands at 132 k-points): 16 s on 4 vCPUs (AMD EPYC).", "r²SCAN single point with band energies, 4 runs (6 atoms, 384 k-points): from 9 s (bands at 318 k-points) to 12 s (bands at 822 k-points) on 16 vCPUs, summing to 39 s.", "BoltzTraP2, band interpolation and Boltzmann transport, 3 runs (6 atoms, 4 bands): from 4 s (132 irreducible k-points) to 7 s (822 irreducible k-points) on 4 vCPUs (Intel Xeon), summing to 15 s.", "Together these used 12 vCPU-minutes."]}}